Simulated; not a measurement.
{"material": "amorphous Ta₂O₅", "defect": "Al in place of Ta", "method": "These results are calculated by density functional theory, in the hybrid HSE06 unless a key names another functional. The film is modelled by 6 periodic cells, with no surface, which were chosen from 8 for a low energy and a wide gap. First the learned potential PET-MAD-S 1.6 quenched them from the melt at about 70 K/ps, with springs to keep hot anions from pairing. r²SCAN then aged each by keeping whichever of over 100 local disturbances lowered it, and r²SCAN+rVV10 relaxed it to zero stress. Plain r²SCAN then relaxed its atoms once more. Each site is a random Ta atom of a cell. The film only relaxes about the defect, and isn't melted or annealed with it, so an impurity that was there during growth may be bonded otherwise. Our plane-wave PAW DFT code relaxed each charge at fixed volume and spin, first in r²SCAN (500 eV) from distorted starts and from the neighbouring charges' structures, and then in HSE06 (450 eV) from the best of those, at Γ. Spin–orbit coupling and zero-point motion are left out. Charged cells have Kumagai and Oba's correction, and vertical levels that of Gake et al., both in our own code, with the film's dielectric constants from perturbation theory in r²SCAN, at Γ in one to three of its cells.", "known_error": "In our tests, mostly on vacancies, H and main-group guests in oxides and nitrides, a site's thermodynamic level in HSE06 moved by 0.05 eV in VASP at the same structures (root mean square), by 0.2 in a cell four times as large, and by 0.2 with 60% more starts, which moved a mean of six sites by 0.1. Most hardly moved, and a few by 1 eV or more. Those starts moved HSE06's vertical levels by 0.4 eV, and formation energies in both HSE06 and r²SCAN by 0.2, apart from two sites in Si₃N₄. Where we compared them, HSE06's gaps of such cells lay from about 1.5 eV under measured ones (SiO₂ and AlN) to about 1 over (Nb₂O₅), so whether a level near an edge is in a real film's gap isn't settled.", "check_against_measurements": "In HSE06, eleven vertical levels in amorphous oxides were 0.9 eV from measured absorption, photoemission and detrapping energies (root mean square), which misses our bar of 0.6, though an absorption also has the attraction that these leave out. The error in a change was 1.2 eV, against 2.1 for predicting none. HSE06's thermodynamic levels in two silicate glasses failed against redox potentials in melts: under 80% of pairs were in order, and changes were worse than predicting none. A melt compensates each charge and these cells don't, and the errors follow the defect's charge, by about 1 eV for each unit.", "definitions": "A level is the Fermi level at which two relaxed charges are equal in energy, whatever barrier lies between them. A vertical level keeps the atoms of its first charge, and has no attraction between electron and hole. Each method's edges are its own highest filled and lowest empty levels of the same cell with nothing added. They can be tail states, and they and the film's own traps can lie on the miscoordinated atoms that a fast quench leaves. U is the level at which a charge gains an electron less that at which it loses one. It is given only at sites where every carrier is on or beside the defect, and the spin on the Al changes in both steps with no bond between anions made or broken, so its mean needn't be the difference of the mean levels. A carrier counts as spread if under about half of it lies in a sphere of 15 atoms' volume. So small a cell can't hold a shallow, hydrogen-like state. A state with no unpaired electron is spin-restricted. Each method has its own state of each charge, which is the lowest that it found, except that one with a spread carrier has to be 0.7 eV lower to count, and one with a carrier trapped elsewhere 0.5 eV. Charges that weren't tried can be lower, as the film itself can trap further carriers. A bond is any contact within 0.45 Å of the covalent radii's sum that no third atom bridges at over 80°. Formation energies have the Fermi level at the method's own valence edge, and exchange atoms with fcc Al and bcc Ta. They leave out what the glass itself gained, where undoing the defect shows a gain. If the Al held all the change, its formal valence would be the charge plus 5. An atom's spin or share is that in its Voronoi cell.", "charges_tried": ["0", "−1", "−2"], "site": "3 of 6", "place_angstrom": [2.67, 1.37, 5.02], "bonds_of_the_Ta_that_was_there_in_r2scan": "O at 1.89, O at 1.90, O at 1.97, O at 1.98, O at 2.00, O at 2.38 Å", "the_host_cells_atoms_by_number_of_bonds_in_r2scan": {"O": {"2": 53, "3": 22}, "Ta": {"5": 11, "6": 16, "7": 3}}, "structure_before_relaxing_made_from_the_r2scan_host": {"lattice_angstrom": [[11.624, -0.407, 0.183], [-0.397, 11.579, -0.076], [0.184, -0.077, 10.814]], "positions_angstrom": {"O1": [2.91, 5.74, 5.23], "O2": [9.47, 3.87, 9.41], "O3": [9.46, 6.57, 5.04], "O4": [4.05, 11.35, 11.11], "O5": [1.87, 8.79, 4.01], "O6": [4.8, 4.68, 3.79], "O7": [8.58, 9.22, 6.25], "O8": [9.9, 10.97, 2.96], "O9": [0.18, 5.49, 5.6], "O10": [2.19, 9.93, 1.69], "O11": [-0.23, 8.32, 6.18], "O12": [9.39, 3.57, 1.46], "O13": [-0.16, 4.14, 3.32], "O14": [2.23, 11.22, 5.72], "O15": [3.24, 1.93, 1.43], "O16": [4.48, 6.99, 6.96], "O17": [4.44, 8.81, 9.88], "O18": [5.48, 8.97, 5.09], "O19": [1.56, 3.87, 1.14], "O20": [4.92, 6.21, 9.63], "O21": [5.24, 0.93, 8.6], "O22": [9.74, 9.31, 0.92], "O23": [8.48, 1.84, 3.33], "O24": [10.16, 2.31, 7.24], "O25": [7.59, 8.34, 3.46], "O26": [4.18, 1.59, 3.75], "O27": [10.09, -0.37, 7.92], "O28": [4.41, 3.44, 9.27], "O29": [1.49, 6.33, 2.96], "O30": [11.2, 1.51, 1.53], "O31": [-0.09, 6.08, 8.19], "O32": [5.13, 4.33, 6.66], "O33": [-0.27, 8.4, 2.58], "O34": [5.94, 2.55, 2.35], "O35": [7.23, 10.84, 2.43], "O36": [6.73, 3.68, 8.77], "O37": [1.76, 13.21, -1.05], "O38": [2.32, 7.27, 9.05], "O39": [6.88, 7.98, 7.79], "O40": [6.9, 8.16, 10.64], "O41": [7.65, 4.67, 3.51], "O42": [7.25, 4.02, 0.59], "O43": [9.58, 0.05, 10.85], "O44": [4.47, 10.83, 3.06], "O45": [11.07, 4.9, 0.4], "O46": [9.02, 6.4, 2.07], "O47": [0.69, 7.58, 11.17], "O48": [9.08, 4.74, 6.98], "O49": [2.39, 8.75, 6.8], "O50": [6.99, 10.84, 4.9], "O51": [8.37, 1.56, 9.04], "O52": [4.29, 4.05, 0.85], "O53": [3.9, 2.04, 6.41], "O54": [9.53, 7.35, 7.84], "O55": [-0.35, 10.74, 5.89], "O56": [5.95, 5.96, 11.87], "O57": [0.88, 0.93, 7.91], "O58": [3.18, -1.08, 8.9], "O59": [7.08, 11.04, 7.51], "O60": [3.07, 7.34, 1.13], "O61": [5.25, 8.53, 2.11], "O62": [0.72, -0.31, 0.19], "O63": [7.61, 5.75, 9.79], "O64": [0.04, 9.92, 8.49], "O65": [0.96, 2.04, 5.49], "O66": [4.92, 9.73, 7.63], "O67": [6.52, 6.42, 5.03], "O68": [2.02, 0.41, 3.39], "O69": [6.92, -0.78, 10.13], "O70": [1.96, 4.55, 9.61], "O71": [7.03, 2.34, 6.74], "O72": [9.84, 0.5, 5.37], "O73": [8.9, 9.35, 9.11], "O74": [9.72, 6.78, 10.38], "O75": [2.49, 3.43, 3.85], "Ta76": [10.29, 7.63, 1.27], "Ta77": [10.3, 11.22, 1.13], "Ta78": [0.98, 6.12, 9.67], "Ta79": [8.75, 0.09, 3.91], "Ta80": [5.81, 4.73, 10.26], "Ta81": [4.82, 5.68, 5.52], "Ta82": [10.14, 9.24, 7.38], "Ta83": [10.43, 6.03, 6.7], "Ta84": [1.26, 9.54, 5.57], "Ta85": [11.37, 3.35, 1.74], "Ta86": [1.44, 5.05, 4.26], "Ta87": [9.15, 4.9, 10.83], "Ta88": [5.32, 2.56, 7.62], "Ta89": [5.12, -0.74, 9.55], "Ta90": [1.64, 8.18, 2.1], "Ta91": [2.95, 3.08, 10.59], "Ta92": [7.98, 7.63, 9.27], "Ta93": [4.91, 7.6, 0.51], "Ta94": [6.03, 9.7, 3.36], "Ta95": [8.53, -0.27, 9.2], "Ta96": [7.65, 3.27, 2.39], "Ta97": [1.54, -0.26, 9.19], "Ta98": [6.67, 9.5, 6.53], "Ta99": [4.18, 3.25, 2.73], "Ta100": [3.47, 0.06, 2.2], "Ta101": [11.16, 0.83, 6.7], "Ta102": [8.04, 6.6, 3.88], "Ta103": [8.47, 3.08, 7.84], "Ta104": [3.69, 8.22, 8.07], "Al105": [2.67, 1.37, 5.02]}}, "gap_in_hse06_ev": 4.79, "gap_in_r2scan_ev": 3.71, "levels": [{"charges": "0/−1", "above_valence_edge_in_hse06_ev": 2.52, "below_conduction_edge_in_hse06_ev": 2.28, "above_valence_edge_in_r2scan_ev": 1.3, "notes_on_hse06": ["Here the spin changes on the atoms beside the Al, and hardly on the Al itself."]}, {"charges": "−1/−2", "above_valence_edge_in_hse06_ev": 1.29, "below_conduction_edge_in_hse06_ev": 3.51, "above_valence_edge_in_r2scan_ev": 0.83, "notes_on_hse06": ["Here the spin changes on the atoms beside the Al, and hardly on the Al itself."]}, {"charges": "0/−2", "above_valence_edge_in_hse06_ev": 1.9, "below_conduction_edge_in_hse06_ev": 2.89, "above_valence_edge_in_r2scan_ev": 1.06}], "vertical_levels": [{"from_charge": "−1", "to_charge": "−2", "above_valence_edge_in_hse06_ev": 2.91, "below_conduction_edge_in_hse06_ev": 1.88}], "states_in_hse06": [{"charge": "0", "unpaired_electrons": 0, "carriers": "on or beside the defect", "lowest_of_the_charges_tried_at_fermi_levels": "below 1.90 eV", "formation_energy_in_r2scan_ev": 3.52, "bonds_of_the_added_Al": "O at 1.73, O at 1.75, O at 1.79, O at 1.83 Å", "new_bonds_between_anions": ["O14–O68 at 1.46 Å"], "other_minima": [{"uncorrected_energy_over_this_in_hse06_ev": 0.91, "unpaired_electrons": 0}], "unpaired_electrons_tried_in_either_method": [0, 2], "starts": {"HSE06": 2, "r²SCAN": 16}, "largest_force_ev_per_angstrom": 0.027, "relaxed_positions_of_atoms_that_moved_over_0.15_angstrom": {"O1": [2.91, 5.83, 5.06], "O4": [4.16, 11.25, 11.28], "O5": [1.91, 8.49, 3.96], "O6": [4.83, 4.42, 4.04], "O10": [2.06, 10.07, 1.77], "O14": [2.38, 11.26, 5.3], "O16": [4.33, 7.1, 6.94], "O19": [1.37, 3.66, 1.02], "O21": [5.28, 0.96, 8.75], "O26": [3.69, 1.55, 3.8], "O29": [1.32, 6.34, 2.7], "O30": [11.01, 1.47, 1.64], "O32": [5.03, 4.41, 6.83], "O34": [5.86, 2.43, 2.46], "O49": [2.35, 9.02, 6.7], "O53": [3.99, 2.03, 6.57], "O60": [3.09, 7.5, 1.11], "O61": [5.29, 8.65, 2.01], "O65": [1.18, 1.99, 5.52], "O68": [2.16, -0.48, 4.06], "O72": [9.99, 0.61, 5.29], "O75": [2.39, 3.75, 3.51], "Ta84": [1.21, 9.54, 5.34], "Ta86": [1.38, 5.21, 4.11], "Ta101": [11.32, 0.9, 6.63], "Ta104": [3.57, 8.37, 8.01], "Al105": [2.85, 1.5, 5.38]}}, {"charge": "−1", "unpaired_electrons": 1, "carriers": "on or beside the defect", "formation_energy_in_r2scan_ev": 4.82, "correction_included_in_hse06_ev": 0.21, "bonds_of_the_added_Al": "O at 1.79, O at 1.79, O at 1.86, O at 1.86, O at 2.03 Å", "atoms_with_most_spin": [{"atom": "O14", "spin": 0.82, "from_the_added_atom_angstrom": 2.0, "bonds": "Al at 2.03, Ta at 2.20, Ta at 2.25 Å"}], "other_minima": [{"uncorrected_energy_over_this_in_hse06_ev": -0.41, "unpaired_electrons": 1, "carriers": "some trapped elsewhere in the film"}, {"uncorrected_energy_over_this_in_hse06_ev": 0.29, "unpaired_electrons": 1}], "unpaired_electrons_tried_in_either_method": [1], "starts": {"HSE06": 4, "r²SCAN": 13}, "largest_force_ev_per_angstrom": 0.041, "relaxed_positions_of_atoms_that_moved_over_0.15_angstrom": {"O1": [2.93, 5.85, 5.06], "O4": [4.18, 11.24, 11.38], "O5": [1.84, 8.61, 4.02], "O6": [4.83, 4.44, 4.0], "O10": [2.0, 10.16, 1.89], "O14": [1.87, 11.37, 6.81], "O15": [3.16, 1.79, 1.5], "O19": [1.36, 3.61, 0.98], "O21": [5.29, 0.96, 8.83], "O24": [10.14, 2.4, 7.12], "O26": [3.72, 1.58, 3.87], "O27": [10.05, -0.36, 7.76], "O29": [1.31, 6.41, 2.76], "O30": [11.01, 1.48, 1.61], "O32": [4.95, 4.32, 6.79], "O33": [-0.34, 8.54, 2.54], "O34": [5.86, 2.42, 2.46], "O35": [7.37, 10.8, 2.38], "O37": [1.97, 13.15, -1.16], "O44": [4.66, 10.95, 3.12], "O49": [2.49, 8.93, 6.68], "O50": [7.18, 10.8, 4.85], "O53": [4.07, 1.8, 6.53], "O57": [0.56, 1.18, 8.19], "O60": [3.08, 7.58, 1.2], "O62": [0.69, -0.21, 0.02], "O65": [1.22, 1.87, 5.61], "O68": [2.51, -0.41, 4.42], "O72": [10.02, 0.64, 5.23], "O75": [2.38, 3.8, 3.46], "Ta79": [8.9, 0.08, 3.87], "Ta84": [1.31, 9.71, 5.47], "Ta86": [1.38, 5.24, 4.13], "Ta89": [5.1, -0.72, 9.73], "Ta94": [6.18, 9.71, 3.33], "Ta97": [1.57, -0.18, 9.02], "Ta99": [4.07, 3.19, 2.83], "Ta100": [3.53, 0.04, 2.45], "Ta101": [11.27, 0.94, 6.67], "Al105": [2.83, 1.11, 5.44]}}, {"charge": "−2", "unpaired_electrons": 0, "lowest_of_the_charges_tried_at_fermi_levels": "above 1.90 eV", "formation_energy_in_r2scan_ev": 5.65, "correction_included_in_hse06_ev": 0.53, "bonds_of_the_added_Al": "O at 1.81, O at 1.81, O at 1.88, O at 1.88, O at 1.93 Å", "unpaired_electrons_tried_in_either_method": [0], "starts": {"HSE06": 3, "r²SCAN": 9}, "largest_force_ev_per_angstrom": 0.018, "relaxed_positions_of_atoms_that_moved_over_0.15_angstrom": {"O1": [2.92, 5.82, 5.08], "O4": [4.19, 11.25, 11.4], "O6": [4.83, 4.43, 4.01], "O8": [10.0, 10.89, 2.8], "O10": [1.97, 10.19, 1.86], "O14": [1.96, 11.35, 6.71], "O15": [3.13, 1.77, 1.53], "O19": [1.38, 3.62, 0.98], "O21": [5.29, 0.95, 8.81], "O22": [9.81, 9.27, 0.77], "O23": [8.47, 1.77, 3.19], "O24": [10.11, 2.39, 7.07], "O26": [3.74, 1.59, 3.91], "O27": [10.04, -0.36, 7.73], "O29": [1.29, 6.43, 2.81], "O30": [11.04, 1.47, 1.55], "O32": [4.99, 4.35, 6.8], "O33": [-0.32, 8.54, 2.55], "O34": [5.87, 2.42, 2.45], "O35": [7.34, 10.79, 2.33], "O37": [1.99, 13.15, -1.2], "O43": [9.59, 0.03, 10.7], "O44": [4.64, 10.93, 3.13], "O50": [7.2, 10.77, 4.8], "O52": [4.23, 3.92, 0.92], "O53": [4.03, 1.88, 6.55], "O55": [-0.39, 10.83, 5.78], "O57": [0.57, 1.23, 8.1], "O58": [3.27, -1.17, 9.05], "O60": [3.08, 7.59, 1.26], "O62": [0.69, -0.19, -0.15], "O64": [0.08, 10.01, 8.32], "O65": [1.17, 1.91, 5.54], "O68": [2.45, -0.36, 4.34], "O72": [9.99, 0.66, 5.16], "O75": [2.38, 3.8, 3.44], "Ta77": [10.35, 11.2, 0.92], "Ta79": [8.92, 0.05, 3.79], "Ta84": [1.31, 9.84, 5.55], "Ta86": [1.37, 5.21, 4.14], "Ta89": [5.09, -0.73, 9.75], "Ta90": [1.6, 8.33, 2.25], "Ta97": [1.64, -0.16, 8.82], "Ta99": [4.07, 3.17, 2.85], "Ta100": [3.49, 0.05, 2.49], "Ta101": [11.25, 0.94, 6.6], "Al105": [2.78, 1.08, 5.51]}}]}